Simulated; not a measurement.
{"formula": "Ba3Ag2Ga2", "space_group": "C2/m", "property": "Bader charges", "method": {"name": "r²SCAN, with Bader's analysis of the density", "program": "our DFT code", "known_error": "In our tests on over 100 crystals, our DFT code's and VASP's mean charges of an element differed by 0.01 e in the median, and by about 0.3 e at most, in perchlorates, where our DFT code's match a calculation with all the electrons."}, "notes": ["Sites are numbered by element in the order of the structure's list, and are given only where an element's atoms differ by 0.05 e or more.", "A Bader charge is not an oxidation state: in a salt it's usually smaller, and in an alloy it also counts how the atoms share the space.", "Our own script averages the atoms' charges, and gives any maximum of the density on a bond between two like atoms of a non-metal or metalloid to those atoms.", "Electrons between the atoms, as in an electride, count as an atom's unless the density has a maximum there."], "structure": {"cell": {"a": 12.538, "b": 4.463, "c": 9.02, "beta": 112.38}, "sites": [["Ba", "2a", 0, 0, 0], ["Ba", "4i", 0.1795, 0, 0.6439], ["Ag", "4i", 0.4871, 0, 0.6707], ["Ga", "4i", 0.2994, 0, 0.0556]], "relaxed_in": "r²SCAN", "starting_structure": "a calculated one from the Alexandria database"}, "values": {"mean_charges_e": {"Ba": 1.16, "Ag": -1.0, "Ga": -0.73}, "charges_of_unlike_sites_e": {"Ba1": 1.23, "Ba2": 1.13}, "mean_basin_volumes_Å3": {"Ba": 32.2, "Ag": 38.9, "Ga": 29.5}}, "ground_state": {"method": "r²SCAN", "program": "our DFT code", "energy_above_hull_meV_per_atom": 53, "magnetic_order": "none"}, "run_times": {"this_property": ["Our DFT code, r²SCAN single point with Bader charges (7 atoms, 450 k-points): 17 s on 16 vCPUs (AMD EPYC)."]}}